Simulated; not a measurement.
{"material": "amorphous Ti₅₈Ca₂₄La₁₂W₆", "nominal_atomic_percent": {"Ca": 24.0, "La": 12.0, "Ti": 58.0, "W": 6.0}, "how_its_cells_were_made": "The learned potential PET-MAD-S 1.6 cooled 6 melts of about 100 atoms (starting temperature 1700 to 2000 K) at 19 to 22 K/ps, with its pressure corrected to DFT's, to 45% of their starting temperature, and then to 300 K in a few ps. VASP, in r²SCAN at one k-point, without spin, then relaxed each glass's atoms and volume at 0 K. So fast a quench leaves more disorder than a real glass has, and the composition may really crystallise or unmix.", "caution": "Some of these results are doubtful; see the notes after them.", "cell": "Number 6 of 6. One cell's values scatter about the glass's.", "atoms_in_the_cell": {"Ca": 24, "La": 12, "Ti": 58, "W": 6}, "structure": {"method": "A learned potential's quench, relaxed in r²SCAN by VASP.", "cubic_cell_side_angstrom": 13.632, "positions_angstrom": {"Ca": [[2.66, 7.73, 10.41], [13.55, 0.09, 6.04], [11.2, 9.68, 11.86], [1.31, 10.73, 11.64], [10.98, 6.32, 6.73], [4.88, 11.4, 10.24], [0.52, 5.08, 8.68], [9.61, 2.37, 11.13], [2.15, 0.63, 11.29], [12.68, 1.75, 9.27], [3.45, 4.28, 11.76], [2.69, 1.86, 7.94], [11.51, 11.8, 8.31], [13.29, 8.71, 8.68], [10.74, 5.91, 10.48], [5.93, 1.56, 10.19], [6.76, 2.78, 0.17], [6.88, 5.36, 11.12], [8.29, 11.88, 10.53], [13.59, 3.45, 12.46], [7.65, 8.62, 12.15], [4.5, 4.95, 8.14], [5.66, 8.24, 8.95], [12.05, 13.07, 11.96]], "La": [[8.87, 0.36, 7.68], [10.82, 2.21, 0.9], [8.4, 3.79, 7.93], [0.55, 0.53, 0.98], [9.14, 8.83, 8.23], [8.83, 13.3, 13.59], [9.63, 5.69, 0.53], [3.41, 2.62, 1.52], [4.73, 13.21, 13.49], [13.58, 6.86, 12.75], [11.64, 2.99, 6.2], [1.89, 11.76, 8.14]], "Ti": [[11.44, 8.56, 1.19], [6.48, 9.0, 6.01], [7.0, 11.28, 7.38], [3.98, 7.85, 2.1], [9.09, 10.21, 1.03], [0.42, 12.05, 3.32], [4.34, 5.23, 3.23], [6.31, 13.29, 2.47], [10.25, 10.01, 3.39], [1.59, 4.59, 3.31], [4.51, 9.83, 13.25], [7.48, 0.24, 5.07], [6.07, 4.63, 5.24], [2.52, 5.91, 0.89], [4.04, 0.57, 5.35], [9.04, 12.48, 2.99], [0.05, 7.68, 5.67], [4.42, 10.7, 6.98], [11.36, 11.46, 1.34], [0.29, 7.2, 2.15], [6.78, 11.12, 0.55], [5.44, 13.26, 7.49], [12.66, 4.87, 1.73], [11.75, 0.07, 2.91], [13.06, 2.6, 3.39], [3.3, 13.13, 2.73], [11.32, 12.1, 4.79], [7.34, 10.16, 3.43], [4.71, 10.81, 2.19], [5.81, 6.02, 1.04], [2.12, 5.64, 5.92], [1.74, 1.24, 4.0], [7.37, 6.58, 6.49], [4.41, 7.38, 13.01], [4.51, 6.93, 5.56], [10.15, 1.09, 4.71], [2.6, 8.39, 6.64], [2.04, 8.67, 0.41], [8.89, 5.7, 4.48], [5.69, 11.91, 4.91], [12.96, 5.3, 4.26], [6.39, 7.13, 3.74], [0.9, 3.33, 5.71], [2.83, 11.88, 5.03], [11.14, 7.12, 3.42], [4.36, 9.49, 4.43], [7.37, 4.48, 2.78], [3.58, 3.33, 5.09], [9.07, 11.04, 5.64], [5.75, 2.15, 3.77], [13.62, 10.52, 0.95], [5.88, 2.18, 6.53], [2.18, 7.48, 4.07], [8.35, 1.61, 2.79], [10.5, 3.85, 3.35], [12.99, 9.36, 3.43], [0.8, 10.25, 5.55], [11.57, 9.62, 5.81]], "W": [[2.04, 10.02, 2.98], [8.91, 8.28, 5.0], [2.35, 11.41, 0.89], [8.19, 2.95, 5.01], [8.67, 7.82, 2.43], [6.38, 8.64, 1.27]]}}, "density": {"method": "The volume that VASP's r²SCAN gave after the learned potential's quench.", "known_error": "Against 31 measured amorphous metals it was 3% high on average, and its root-mean-square error in a change was 9%.", "g_per_cm3": 4.27}, "resistivity": {"method": "Calculated by the Kubo–Greenwood formula, in r²SCAN without spin, by our plane-wave PAW DFT code, at 500 eV on a shifted 3×3×3 mesh. The formula's delta function is broadened to a half-width of 0.1 eV at 1/e of its height. The conductivity is averaged over the axes. The structure is VASP's relaxed one, with no thermal motion, so the temperature enters only by the Fermi function. Spin–orbit coupling, localisation beyond the cell, and a real sample's impurities, voids and surfaces are left out.", "known_error": "It narrowly missed our bar on 93 measured amorphous metals with under 40% of Mn, Fe and Co. It was about 10% low on average, and the root-mean-square error of the logarithm was 26% (32% among films), against 53% for one constant. By a split made afterwards, the 71 that are based on transition metals give 21% against 28%, with 83% of clearly different pairs in the right order, where our bar is 85%. All ten that measure over 300 µΩ cm came out at 0.4 to 0.7 of that. Only one of the 93 held nitrogen, and none was a boride or phosphide of an early transition metal.", "at_300_k_microohm_cm": 210.0, "at_other_broadenings_microohm_cm": {"0.05 eV": 218.0, "0.2 eV": 197.0, "0.4 eV": 187.0}, "notes_on_the_results": {"cautions": ["The ten checked alloys that were calculated at over 200 µΩ cm came out at 0.5 to 1.4 of their measured values, and mostly too low."]}}, "density_of_states": {"method": "Our sums over the same levels, in r²SCAN without spin, by our plane-wave PAW DFT code, each broadened by exp(−x²/s²) with s = 0.15 eV, and counting both spins.", "known_error": "It wasn't checked against measurements. A measured Sommerfeld coefficient is larger than the bare one, by the electrons' coupling to vibrations and spins.", "at_the_fermi_level_per_ev_and_atom": 1.1}, "notes_on_the_results": {"caution": ["Some or all of this alloy's cells have partly unmixed, into domains about as wide as a cell. So the values can depend on the cell's size, and needn't be a uniform glass's."]}, "run_times": ["r²SCAN ground state and Kubo–Greenwood sums in our DFT code (100 atoms): 647 s on 16 vCPUs (AMD EPYC)."]}